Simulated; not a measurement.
{"formula": "Sr3Pd2Cu2Ge4", "space_group": "Immm", "property": "relaxed structure and formation energy", "method": {"name": "r²SCAN", "program": "dft", "known_error": "On alloys and other crystals with few anions or none in our tests, it missed measured formation enthalpies by 0.05 eV per atom and volumes by 1.5% on average. Its competing phases and elements may have used any of our builds. Put on one zero, their energies agreed within 0.13 meV per atom in nine of ten, but about one magnetic run in fifty ended in another state."}, "notes": ["A learned potential took the relaxation's first steps, and DFT finished it. No distortion of lower symmetry was looked for, except any that an order of spins or orbitals brings, so the crystal may be unstable against one.", "The hull is built from a list of measured and predicted phases of these elements, in the same method. Most of those were relaxed by a learned potential and then loosely by DFT, which in a few left the potential's cell as it was.", "In our tests the cohesive energies of 22 transition metals missed by 0.4 eV per atom on average, and a compound carries its elements' errors in proportion.", "The states at the Fermi level are averaged over about 0.1 eV.", "A label such as Sr1 counts that element's sites, in the structure's order.", "The formation energy is relative to fcc Sr (ferromagnetic in r²SCAN, unlike the real metal; the moments lower that metal by about 8 meV per Sr atom), fcc Pd (ferromagnetic in r²SCAN, unlike the real metal; the moments lower that metal by about 10 meV per Pd atom), fcc Cu and diamond Ge.", "Our list of phases has no other structure of this formula, so none was compared."], "structure": {"cell": {"a": 4.331, "b": 4.508, "c": 24.293}, "sites": [["Sr", "2a", 0, 0, 0], ["Sr", "4j", 0.5, 0, 0.1474], ["Pd", "4i", 0, 0, 0.248], ["Cu", "4j", 0.5, 0, 0.4024], ["Ge", "4i", 0, 0, 0.4482], ["Ge", "4j", 0.5, 0, 0.3013]], "relaxed_in": "r²SCAN", "before_relaxation": {"source": "a calculated one from the Open Quantum Materials Database", "space_group": "Immm", "cell": {"a": 4.392, "b": 4.514, "c": 24.639}, "sites": [["Sr", "2a", 0, 0, 0], ["Sr", "4j", 0.5, 0, 0.1484], ["Pd", "4i", 0, 0, 0.2492], ["Cu", "4j", 0.5, 0, 0.4014], ["Ge", "4i", 0, 0, 0.4482], ["Ge", "4j", 0.5, 0, 0.301]]}}, "values": {"formation_energy_eV_per_atom": -0.597, "energy_above_hull_meV_per_atom": 32, "cohesive_energy_eV_per_atom": 3.95, "band_gap_eV": 0.0, "states_at_fermi_level_per_eV_per_atom": 0.49, "unenhanced_sommerfeld_coefficient_mJ_per_K2_per_mol_of_atoms": 1.16, "density_g_per_cm3": 6.25, "volume_Å3_per_atom": 21.56, "magnetic_order": "none", "dimensions_of_bonding": 3, "is_polar": false, "nearest_neighbours_Å": {"Cu–Ge": 2.43, "Pd–Ge": 2.52, "Sr–Ge": 3.24, "Sr–Cu": 3.27}, "neighbours": {"Sr1": "4 Cu at 3.27 Å and 8 Ge at 3.37 Å", "Sr2": "6 Ge (2 at 3.24 and 4 at 3.36 Å), 4 Pd (2 at 3.26 and 2 at 3.40 Å) and 4 Cu at 3.35 Å [1 more Ge at 3.74 Å]", "Pd": "4 Ge (2 at 2.52 and 2 at 2.55 Å), 4 Pd at 3.13 Å and 4 Sr (2 at 3.26 and 2 at 3.40 Å)", "Cu": "3 Ge (2 at 2.43 and 1 at 2.46 Å) and 6 Sr (2 at 3.27 and 4 at 3.35 Å)", "Ge1": "2 Cu at 2.43 Å, 1 Ge at 2.52 Å and 6 Sr (2 at 3.24 and 4 at 3.37 Å)", "Ge2": "1 Cu at 2.46 Å, 4 Pd (2 at 2.52 and 2 at 2.55 Å) and 4 Sr at 3.36 Å [1 more Sr at 3.74 Å]"}, "lowest_mixture_of_other_formulas": [{"formula": "Sr5Pd6Ge6", "space_group": "Im-3m", "share_of_atoms": 0.515, "formation_energy_eV_per_atom": -0.785, "structure_is_by_analogy": true}, {"formula": "Sr2CuGe3", "space_group": "Fmmm", "share_of_atoms": 0.364, "formation_energy_eV_per_atom": -0.617, "structure_is_from": "Alexandria"}, {"formula": "Cu", "share_of_atoms": 0.121}], "energy_above_that_mixture_meV_per_atom": 32}, "notes_on_the_results": {"notes": ["No lower state came from starting with parallel or opposed spins."]}, "run_times": {"relaxation_and_ground_state": ["The learned potential PET-MAD, first guess at the structure, which DFT may not use (11 atoms): 10 s on 4 vCPUs (AMD EPYC).", "r²SCAN single point, 8 runs (11 atoms): from 16 s (128 k-points, light settings) to 34 s (128 k-points, spin-polarised, light settings) on 4 vCPUs (AMD EPYC), summing to 3.0 min.", "r²SCAN single point, 5 runs: from 14 s (11 atoms, 432 k-points) to 29 s (22 atoms, 120 k-points, spin-polarised, light settings) on 16 vCPUs (AMD EPYC), summing to 1.9 min.", "r²SCAN relaxation, 2 runs (11 atoms): 15 s (200 k-points, 5 steps) and 18 s (432 k-points, 4 steps) on 16 vCPUs (AMD EPYC).", "r²SCAN single point with band energies (11 atoms, 200 k-points, bands at 171 k-points): 13 s on 16 vCPUs (AMD EPYC).", "Together these used 55 vCPU-minutes."]}}